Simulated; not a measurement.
{"formula": "Ba3Pb2Cl10", "space_group": "R-3m", "property": "orbital make-up of the electronic states", "method": {"name": "r²SCAN+rVV10, with Löwdin's projections of the states", "program": "our DFT code", "known_error": "In our tests on 61 crystals, our DFT code and VASP agreed within 0.05 eV on a centre and 1 point on a share nine times in ten, but another choice of orbitals often changes a share by 10 to 60% of itself, and typically moves a centre by 0.1 eV, or by 0.3 for an early metal's d and 0.7 for a metal's p."}, "notes": ["Our DFT code projects the states on free atoms' orbitals, made orthogonal by Löwdin's method, and our own script averages over energy, so counts and shares are approximate.", "A shell's centre is the mean energy of the middle 80% of its filled states, over all its element's atoms, and its marks are the means around their 10% and 90% points. Its count includes its share of the bonds, so a formally empty shell has one too.", "Energies are from the valence-band top, and states are counted down to −17 eV. A shell may have gaps between its marks, so its centre is a mean and needn't be a level. Weight in a distant band can pull a mark far out, and the centre too.", "The shares of the highest filled and the lowest empty state are means over any states that are degenerate with them. Those within 0.3 eV can differ, since a flatter band nearby can outweigh that state.", "The rest of the states lies in shells that aren't named, such as most elements' outer s, or in no orbital, as between the atoms. Most metals' empty p shells aren't projected on, so their neighbours' counts and shares take in part of that weight.", "The empty d shell of Ba is projected on for the shares, and not for the counts.", "The d shell of Ba is wide enough to take in part of the neighbours' states, so its weight in the filled states can be too high.", "These states are calculated without spin–orbit coupling, which would split Ba 5p and Pb 6p.", "The remaining notes are on the crystal's structure and ground state.", "Without spin–orbit coupling, the gap in r²SCAN+rVV10 of a halide of Tl or Pb is typically about 10% too narrow.", "With spin–orbit coupling a gap in r²SCAN+rVV10 is usually too narrow, so it needn't be nearer the real one than the gap without."], "structure": {"cell": {"a": 5.076, "c": 61.628}, "sites": [["Ba", "3a", 0, 0, 0], ["Ba", "6c", 0, 0, 0.4028], ["Pb", "6c", 0, 0, 0.1978], ["Cl", "6c", 0, 0, 0.0516], ["Cl", "6c", 0, 0, 0.1502], ["Cl", "6c", 0, 0, 0.2462], ["Cl", "6c", 0, 0, 0.3512], ["Cl", "6c", 0, 0, 0.4542]], "relaxed_in": "r²SCAN+rVV10", "starting_structure": "a calculated one, made by putting other elements into a structure from the Materials Project or the Crystallography Open Database and relaxing it with the learned potential PET-OMat"}, "values": {"filled_shells": {"Ba 5p": {"electrons_per_atom": 6.0, "centre_eV": -10.64, "lower_mark_eV": -11.0, "upper_mark_eV": -10.4}, "Pb 6s": {"electrons_per_atom": 2.0, "centre_eV": -5.67, "lower_mark_eV": -6.8, "upper_mark_eV": -0.4}, "Pb 6p": {"electrons_per_atom": 1.2, "centre_eV": null, "lower_mark_eV": null, "upper_mark_eV": -1.3}, "Cl 3p": {"electrons_per_atom": 5.7, "centre_eV": -1.38, "lower_mark_eV": -2.4, "upper_mark_eV": -0.5}}, "shares_within_0.3_eV_of_the_valence_band_top_percent": {"Cl 3p": 85, "Pb 6s": 14, "Ba 5d": 1, "the rest": 1}, "shares_within_0.3_eV_of_the_conduction_band_bottom_percent": {"Pb 6p": 77, "Cl 3p": 8, "Ba 5d": 3, "the rest": 12}, "shares_of_the_highest_filled_state_percent": {"Cl 3p": 81, "Pb 6s": 17, "Ba 5d": 1, "the rest": 1}, "shares_of_the_lowest_empty_state_percent": {"Pb 6p": 77, "Cl 3p": 6, "Ba 5d": 3, "Pb 6s": 1, "the rest": 13}}, "ground_state": {"method": "r²SCAN+rVV10", "program": "our DFT code", "energy_above_hull_meV_per_atom": 27, "magnetic_order": "none"}, "notes_on_the_results": {"notes": ["Part of Pb 6p lies far down, among the s bands, which pull its lower mark down to −13.8 eV, and can pull its centre too, which comes out at −3.91 eV, so neither is given as a value.", "The highest energy at which Ba 5p holds most of the states is −10.21 eV, and the next band begins 3.55 eV above that."]}, "run_times": {"this_property": ["Our DFT code, r²SCAN+rVV10 single point with density of states, 2 runs (15 atoms, 6×6×6 k-mesh, 13×13×13 k-mesh for the density of states): 1.7 min each on 16 vCPUs (Intel Xeon).", "Of these, the runs added for the analysis of the shells (methods run: r²SCAN+rVV10) used 27 vCPU-minutes.", "Of these, the runs added for the analysis of the band edges (methods run: r²SCAN+rVV10) used 28 vCPU-minutes.", "A calculation may also rest on runs that weren't added for it."]}}